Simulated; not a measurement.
{"formula": "C15H11F2NO", "space_group": "P-1", "property": "Bader charges", "method": {"name": "r²SCAN+rVV10, with Bader's analysis of the density", "program": "our DFT code", "known_error": "In our tests on over 100 crystals, our DFT code's and VASP's mean charges of an element differed by 0.01 e in the median, and by about 0.3 e at most, in perchlorates, where our DFT code's match a calculation with all the electrons."}, "notes": ["Sites are numbered by element in the order of the structure's list, and are given only where an element's atoms differ by 0.05 e or more.", "A Bader charge is not an oxidation state: in a salt it's usually smaller, and in an alloy it also counts how the atoms share the space.", "Our own script averages the atoms' charges, and gives any maximum of the density on a bond between two like atoms of a non-metal or metalloid to those atoms.", "The remaining notes are on the crystal's structure and ground state.", "In a crystal of molecules, the gap in r²SCAN+rVV10 was typically 35 to 45% narrower than by G₀W₀ in our tests."], "structure": {"cell": {"a": 6.742, "b": 8.328, "c": 10.162, "alpha": 89.5, "beta": 95.76, "gamma": 95.35}, "sites": [["C", "2i", -0.0024, 0.0829, 0.1745], ["C", "2i", 0.0242, 0.1908, 0.3964], ["C", "2i", 0.0694, 0.7386, 0.4971], ["C", "2i", 0.062, 0.2991, 0.63], ["C", "2i", 0.0865, 0.8447, 0.7258], ["C", "2i", 0.1948, 0.0408, 0.1979], ["C", "2i", 0.2256, 0.1532, 0.4179], ["C", "2i", 0.2817, 0.3317, 0.6063], ["C", "2i", 0.3072, 0.0737, 0.3172], ["C", "2i", 0.3056, 0.5859, 0.0468], ["C", "2i", 0.312, 0.4709, 0.1454], ["C", "2i", 0.4218, 0.3609, 0.7305], ["C", "2i", 0.4291, 0.2459, 0.8312], ["C", "2i", 0.436, 0.7253, 0.0585], ["C", "2i", 0.4498, 0.4982, 0.2562], ["H", "2i", 0.0091, 0.4011, 0.6788], ["H", "2i", 0.0409, 0.1937, 0.6945], ["H", "2i", 0.087, 0.9404, 0.9207], ["H", "2i", 0.2384, 0.8107, 0.74], ["H", "2i", 0.2108, 0.3619, 0.1345], ["H", "2i", 0.2628, 0.9841, 0.1204], ["H", "2i", 0.2969, 0.4407, 0.5448], ["H", "2i", 0.3319, 0.1344, 0.8246], ["H", "2i", 0.4607, 0.0432, 0.3336], ["H", "2i", 0.4582, 0.408, 0.3336], ["H", "2i", 0.4895, 0.1992, 0.5279], ["O", "2i", 0.2478, 0.7151, 0.5077], ["N", "2i", 0.3393, 0.1945, 0.5338], ["F", "2i", 0.178, 0.5635, 0.9372], ["F", "2i", 0.4288, 0.8336, 0.9591]], "relaxed_in": "r²SCAN+rVV10", "starting_structure": "a measured one from the Crystallography Open Database"}, "values": {"mean_charges_e": {"C": 0.18, "H": 0.11, "O": -1.23, "N": -1.23, "F": -0.69}, "charges_of_unlike_sites_e": {"C1": -0.04, "C2": -0.04, "C3": 0.98, "C4": -0.03, "C5": -0.03, "C6": -0.04, "C7": 0.45, "C8": 0.38, "C9": -0.03, "C10": 0.54, "C11": 0.01, "C12": 0.02, "C13": 0.01, "C14": 0.51, "C15": -0.01, "H1": 0.06, "H2": 0.06, "H3": 0.04, "H4": 0.09, "H5": 0.1, "H6": 0.06, "H7": 0.05, "H8": 0.09, "H9": 0.07, "H10": 0.07, "H11": 0.47}, "mean_basin_volumes_Å3": {"C": 9.9, "H": 6.0, "O": 18.0, "N": 13.4, "F": 15.5}}, "ground_state": {"method": "r²SCAN+rVV10", "program": "our DFT code", "energy_above_hull_meV_per_atom": 256, "magnetic_order": "none"}, "notes_on_the_results": {"notes": ["The basins leave out 2% of the cell, where the density is under 0.001 electrons per bohr³.", "The remaining notes are on the crystal's structure and ground state.", "Its volume ends 8% smaller than in the measured structure from which it began. The calculation leaves out thermal and zero-point expansion."]}, "run_times": {"this_property": ["Our DFT code, r²SCAN+rVV10 single point with Bader charges (60 atoms, 72 k-points): 27 s on 16 vCPUs (AMD EPYC)."]}}